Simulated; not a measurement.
{"formula": "KNpVBr6", "space_group": "P-31c", "property": "magnetic ground state among collinear orders", "method": {"name": "r²SCAN+U (U = 1 eV on Np and 1 eV on V)", "program": "dft", "known_error": "On oxides and halides with a U in our tests, it told rightly whether a magnet has a net moment or is an antiferromagnet in 158 of 184, missed measured ordered moments by 0.3 μB on average, and gave an order to 10 of 11 that really have none."}, "notes": ["The moments are spins alone, and a site's is that within a sphere whose radius is about 0.4 of its atom's shortest bond.", "The values with spin–orbit coupling rest on a further run, with no atom moved and the spins started along c. All the others leave it out. A small change in an actinide's spin doesn't show that the coupling matters little.", "The moments on neptunium are the spins alone, without the orbital moment, which opposes the spin and is usually as large or larger. The real moments on neptunium, and their order, may be quite different, or they may vanish.", "In our tests on five chlorides and bromides, the gap in r²SCAN with a U was up to 1.5 eV too narrow."], "caution": "Some of these results are doubtful; see the notes after them.", "values": {"magnetic_order": "ferromagnetic", "kind_of_order_is_decided_in_this_method": false, "net_moment_μB_per_formula_unit": 7.0, "magnetisation_T": 0.25, "site_moments_μB": {"Np": 3.78, "V": 2.61}, "with_spin_orbit": {"sizes_of_spin_moments_μB": {"Np": 3.65, "V": 2.61}, "net_spin_moment_μB_per_formula_unit": 6.88}, "without_it_on_the_same_k_points": {"sizes_of_spin_moments_μB": {"Np": 3.78, "V": 2.61}, "net_spin_moment_μB_per_formula_unit": 7.0}, "list_of_orders": [{"order": "parallel spins", "energy_meV_per_magnetic_atom": 0}, {"order": "spins opposed in none of the Np–V pairs at 4.13 Å and half at 7.22 Å", "energy_meV_per_magnetic_atom": 0.0}, {"order": "spins opposed in none of the Np–V pairs at 4.13 Å and all at 7.22 Å", "energy_meV_per_magnetic_atom": 0.1}, {"order": "spins opposed in 1/3 of the Np–V pairs at 4.13 Å and none at 7.22 Å", "energy_meV_per_magnetic_atom": 1.3}, {"order": "spins opposed in all of the Np–V pairs at 4.13 Å and none at 7.22 Å", "energy_meV_per_magnetic_atom": 3.5}, {"order": "Np opposed to V (spins opposed in all of the Np–V pairs at 4.13 Å and all at 7.22 Å)", "energy_meV_per_magnetic_atom": 3.5}]}, "structure": {"cell": {"a": 7.161, "c": 14.437}, "sites": [["K", "2b", 0, 0, 0], ["Np", "2c", "1/3", "2/3", 0.25], ["V", "2d", "2/3", "1/3", 0.25], ["Br", "12i", 0.0248, 0.3757, 0.6389]], "relaxed_in": "r²SCAN+U (U = 1 eV on Np and 1 eV on V)", "starting_structure": "a calculated one from the Alexandria database"}, "ground_state": {"method": "r²SCAN+U", "program": "dft", "energy_above_hull_meV_per_atom": 42}, "notes_on_the_results": {"notes": ["By their coarse meshes of k-points, the list's energies can be several meV off.", "The magnetic order is undecided, since the lowest states are too close to rank with confidence. One of them has opposed spins and no net moment, and the values are for another.", "This is the lowest state found from 13 collinear starts. The list's distances and energies, per Np or V atom, are from rougher runs with fewer k-points, on the structure relaxed from parallel spins. In the rougher runs, an opposed order at +2.4 meV per Np or V atom has a gap in r²SCAN+U that is 0.08 eV wider than parallel spins'. The list leaves out further states, from +1.4 up.", "The electrons with a U may settle in several states, and this is the lowest that a search found in this cell."]}}